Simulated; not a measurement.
{"formula": "Hf2FePdCu2Al2", "space_group": "P-4m2", "property": "Bader charges", "method": {"name": "r²SCAN, with Bader's analysis of the density", "program": "our DFT code", "known_error": "In our tests on over 100 crystals, our DFT code's and VASP's mean charges of an element differed by 0.01 e in the median, and by about 0.3 e at most, in perchlorates, where our DFT code's match a calculation with all the electrons."}, "notes": ["Sites are numbered by element in the order of the structure's list, and are given only where an element's atoms differ by 0.05 e or more.", "A Bader charge is not an oxidation state: in a salt it's usually smaller, and in an alloy it also counts how the atoms share the space.", "Our own script averages the atoms' charges, and gives any maximum of the density on a bond between two like atoms of a non-metal or metalloid to those atoms.", "Electrons between the atoms, as in an electride, count as an atom's unless the density has a maximum there.", "The values leave out spin–orbit coupling.", "The remaining notes are on the crystal's structure and ground state.", "r²SCAN puts the magnetic metals Cr, Fe and Co too low in energy beside many of their compounds, so one that has been made can seem unstable, most of all where that element is among its competing phases.", "r²SCAN can give a metal moments that are too large, or that the real one lacks, and can choose the wrong order."], "structure": {"cell": {"a": 4.384, "c": 6.248}, "sites": [["Hf", "2g", 0, 0.5, 0.244], ["Fe", "1a", 0, 0, 0], ["Pd", "1c", 0.5, 0.5, 0.5], ["Cu", "1b", 0.5, 0.5, 0], ["Cu", "1d", 0, 0, 0.5], ["Al", "2g", 0, 0.5, 0.7609]], "relaxed_in": "r²SCAN", "starting_structure": "a calculated one from the Open Quantum Materials Database"}, "values": {"mean_charges_e": {"Hf": 1.49, "Fe": -1.3, "Pd": -1.79, "Cu": -0.97, "Al": 1.03}, "charges_of_unlike_sites_e": {"Cu1": -1.08, "Cu2": -0.86}, "mean_basin_volumes_Å3": {"Hf": 13.5, "Fe": 17.9, "Pd": 22.0, "Cu": 16.2, "Al": 10.4}}, "ground_state": {"method": "r²SCAN", "program": "our DFT code", "energy_above_hull_meV_per_atom": 58, "magnetic_order": "antiferromagnetic"}, "run_times": {"this_property": ["Our DFT code, r²SCAN single point with Bader charges (16 atoms, 360 k-points, spin-polarised): 61 s on 16 vCPUs (Intel Xeon)."]}}